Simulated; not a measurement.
{"formula": "BN", "space_group": "P6_3/mmc", "property": "electronic permittivity and Born charges", "method": {"name": "HSE06 perturbation theory, with the ions held, on the structure from r²SCAN+rVV10", "program": "dft", "known_error": "In our tests of HSE06 on 19 crystals without moments, the electronic permittivity was typically 2% from the measured one, and at worst 35% too low."}, "notes": ["The indices and the reflectance, at normal incidence, hold well below the gap and above the vibrations, and the polarisability is by Clausius and Mossotti's relation. A single permittivity is a mean over directions, and the single index and the reflectance follow from the mean electronic permittivity. The principal indices are listed lowest first, and the birefringence is their spread.", "Tensors have x along a and y in the plane of a and b, and a Born tensor is that of the atom at its site's listed position, with a row for each direction of the field.", "The structure's stability wasn't tested in HSE06.", "The remaining notes are on the crystal's structure and ground state.", "The gap in r²SCAN+rVV10 is typically 20 to 30% too narrow, by our tests."], "structure": {"cell": {"a": 2.501, "c": 6.525}, "sites": [["B", "2c", "1/3", "2/3", 0.25], ["N", "2d", "1/3", "2/3", 0.75]], "relaxed_in": "r²SCAN+rVV10", "starting_structure": "a measured one from the Crystallography Open Database"}, "values": {"electronic_permittivity": 3.77, "refractive_index": 1.94, "principal_refractive_indices": [1.624, 2.084, 2.084], "birefringence": 0.46, "reflectance_below_the_gap": 0.103, "electronic_polarisability_Å3_per_formula_unit": 2.03, "electronic_permittivity_tensor": [[4.34, 0, 0], [0, 4.34, 0], [0, 0, 2.64]], "born_charges_e": [{"site": "B", "mean": 2.09, "tensor": [[2.72, 0, 0], [0, 2.72, 0], [0, 0, 0.83]]}, {"site": "N", "mean": -2.09, "tensor": [[-2.72, 0, 0], [0, -2.72, 0], [0, 0, -0.83]]}]}, "measured": ["The measured electronic permittivity is 2.86, along c, by optical measurements (quoted by Pierret et al., arXiv:2201.05826, 2022).", "The measured electronic permittivity is 4.95, in the basal plane, by optical measurements (quoted by Pierret et al., arXiv:2201.05826, 2022).", "Measured: electronic permittivity 4.95 (hexagonal (hBN), in the basal plane, optical measurements).", "Measured: electronic permittivity 2.95 (hexagonal layered, along c, FTIR reflectance with transfer-matrix fit).", "Measured: electronic permittivity 4.95 (hexagonal, in the basal plane, 298 K, pyrolytic, infrared reflectance).", "Measured: refractive index 1.8 (hexagonal).", "Measured: refractive index 1.952 (3-coordinated, at 589 nm, mean over crystal directions).", "Measured: size of the birefringence 0.9 (hexagonal layered (hBN), single crystal, at 250 nm, optically negative, imaging spectroscopic ellipsometry)."], "ground_state": {"method": "r²SCAN+rVV10", "program": "dft", "energy_above_hull_meV_per_atom": 0, "magnetic_order": "none"}, "run_times": {"this_property": ["HSE06 single point (4 atoms, 108 k-points): 5 s on 16 vCPUs (AMD EPYC).", "HSE06 DFPT permittivity and Born charges with their ground state (4 atoms, 108 k-points, 144-point k-mesh for the field's response in a reduced basis, 50-point k-mesh for the exact exchange in that response): 44 s on 16 vCPUs (Intel Xeon).", "Together these used 13 vCPU-minutes."]}}